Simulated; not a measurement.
{"formula": "Ca(BF4)3", "space_group": "P6_3/m", "property": "relaxed structure and formation energy", "method": {"name": "r²SCAN", "program": "dft", "known_error": "On oxides and halides in our tests, it missed measured formation enthalpies by 0.07 eV per atom and volumes by 1% on average. Its competing phases and elements may have used any of our builds. Put on one zero, their energies agreed within 0.13 meV per atom in nine of ten, but about one magnetic run in fifty ended in another state."}, "notes": ["DFT took every step of the relaxation. No distortion of lower symmetry was looked for, except any that an order of spins or orbitals brings, so the crystal may be unstable against one.", "The hull is built from a list of measured and predicted phases of these elements, in the same method. Most of those were relaxed by a learned potential and then loosely by DFT, which in a few left the potential's cell as it was.", "The states at the Fermi level are averaged over about 0.1 eV.", "A label such as F1 counts that element's sites, in the structure's order.", "The formation energy is relative to fcc Ca, α-rhombohedral B and F₂ molecules.", "Our list of phases has no other structure of this formula, so none was compared.", "r²SCAN can give a metal moments that are too large, or that the real one lacks, and can choose the wrong order."], "caution": "Some of these results are doubtful; see the notes after them.", "structure": {"cell": {"a": 8.893, "c": 5.846}, "sites": [["Ca", "2c", "1/3", "2/3", 0.25], ["B", "6h", 0.392, 0.0967, 0.25], ["F", "6h", 0.0285, 0.4712, 0.25], ["F", "6h", 0.2138, 0.0228, 0.25], ["F", "12i", 0.2024, 0.7433, 0.5545]], "relaxed_in": "r²SCAN", "before_relaxation": {"source": "a calculated one from the Alexandria database", "space_group": "P6_3/m", "cell": {"a": 9.594, "c": 5.7}, "sites": [["Ca", "2c", "1/3", "2/3", 0.25], ["B", "6h", 0.3883, 0.0935, 0.25], ["F", "6h", 0.0541, 0.4424, 0.25], ["F", "6h", 0.2323, 0.0674, 0.25], ["F", "12i", 0.1823, 0.7103, 0.547]]}}, "values": {"formation_energy_eV_per_atom": -3.072, "energy_above_hull_meV_per_atom": 59, "cohesive_energy_eV_per_atom": 5.02, "band_gap_eV": 0.0, "states_at_fermi_level_per_eV_per_atom": 0.7, "unenhanced_sommerfeld_coefficient_mJ_per_K2_per_mol_of_atoms": 1.65, "density_g_per_cm3": 2.49, "volume_Å3_per_atom": 12.51, "magnetic_order": "ferromagnetic", "kind_of_order_is_decided_in_this_method": false, "net_moment_μB_per_formula_unit": 1.0, "dimensions_of_bonding": 3, "is_polar": false, "nearest_neighbours_Å": {"B–F": 1.38, "Ca–F": 2.38}, "neighbours": {"Ca": "9 F (3 at 2.38 and 6 at 2.40 Å) [CaF₉ tricapped trigonal prism]", "B": "4 F (1 at 1.38, 1 at 1.39 and 2 at 1.41 Å)", "F1": "1 B at 1.39 Å and 1 Ca at 2.38 Å", "F2": "1 B at 1.38 Å", "F3": "1 B at 1.41 Å and 1 Ca at 2.40 Å"}, "lowest_mixture_of_other_formulas": [{"formula": "Ca(BF4)2", "space_group": "Pbca", "share_of_atoms": 0.688, "formation_energy_eV_per_atom": -3.461}, {"formula": "BF3", "space_group": "P2_1/c", "share_of_atoms": 0.25, "formation_energy_eV_per_atom": -2.998, "structure_is_from": "the Materials Project"}, {"formula": "F2", "space_group": "C2/c", "share_of_atoms": 0.062, "formation_energy_eV_per_atom": -0.048, "structure_is_from": "the Materials Project"}], "energy_above_that_mixture_meV_per_atom": 59}, "notes_on_the_results": {"notes": ["The crystal's relaxation moved far from the starting structure.", "Through its 9 F, Ca shares corners with 9 B. Through its 4 F, B shares corners with 3 Ca.", "Started from a learned potential's guess instead, DFT ends with 24 of the 32 atoms over 0.15 Å from the places that are given, by up to 0.96 Å for F, in a cell that is strained by up to 5%. That is 65 meV higher for all 32 atoms together, though on another k-mesh.", "The magnetic order is undecided, since a rougher run with opposed spins, which are slight within the atomic spheres, ended near or below parallel spins and wasn't followed up.", "Any gap is under 0.05 eV. Its Fermi level lies less than 0.1 eV below a gap of about 9.7 eV, with 2 holes between them for every 32 atoms. The crystal's carriers and moments are those of holes in its anions' p bands. A functional without exact exchange spreads such holes too far, and so can a hybrid on the same symmetric structure. A real crystal would probably trap them, on single anions or in bonds between two, and not be a magnetic metal."]}, "run_times": {"relaxation_and_ground_state": ["The learned potential PET-MAD, first guess at the structure, which DFT may not use (32 atoms): 15 s on 4 vCPUs (Intel Xeon).", "r²SCAN single point, 23 runs: from 7 s to 39 s (both of those: 32 atoms, 80 k-points, spin-polarised, light settings) on 16 vCPUs (AMD EPYC), summing to 6.9 min.", "r²SCAN single point, 2 runs (32 atoms, 80 k-points, light settings): 19 to 24 s each on 4 vCPUs (AMD EPYC).", "r²SCAN relaxation, 6 runs (32 atoms): from 15 s (175 k-points, spin-polarised, 2 steps) to 40 s (112 k-points, spin-polarised, 11 steps) on 16 vCPUs (AMD EPYC), summing to 2.4 min.", "r²SCAN single point with band energies, 2 runs (32 atoms, 324 k-points, spin-polarised): 21 s (bands at 18 k-points) and 44 s (bands at 96 k-points) on 16 vCPUs (AMD EPYC).", "Together these used 2.8 vCPU-hours."]}}